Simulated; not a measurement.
{"property": "core-level binding energies and their shifts (XPS)", "surface": "bare CoSi₂(111), ending in a Si–Co–Si trilayer", "species": "H2O2 (hydrogen peroxide), after a reaction on the surface. It is split into OH (bonded to the surface's Si) and OH (bonded to the surface's Co and Si). Within the adsorbate 1 O–O bond opened.", "structure_from": "r²SCAN+rVV10 in our DFT code relaxed it, after a search with a learned potential. That search was for the whole adsorbate and met this product on the way, so other products may lie lower, and the barrier to it wasn't calculated. In that functional it lies at -5.66 eV from the clean slab and the free adsorbate.", "series": ["Core levels of the products of the adsorption of oxidants on bare CoSi₂(111), ending in a Si–Co–Si trilayer, changing the oxidant", "Core levels of the products of the adsorption of H2O2 on bare silicides and aluminides, changing the compound"], "slab": "The slab was cut from the bulk crystal, with 3 Si–Co–Si trilayers. The lowest is held at the bulk's places. Here its cell has 54 Si, 27 Co, 2 O and 2 H in all, on 1.10 nm², which makes 0.91 of the added species per nm².", "definition": "A binding energy is the energy that takes one electron out of that atom's core shell, with the other electrons relaxed and the nuclei held, as in the main line of an X-ray photoelectron spectrum (XPS). It counts from the Fermi level. For a shift from a gas, the clean face's work function is added. A shift is this line less the other, so that a positive one is a higher binding energy. Its initial-state part is the change in the depth of the shell's Kohn–Sham level without a hole, and its final-state part is the rest, which is negative where the hole is better screened. Satellites, multiplets and vibrations are left out.", "method": "Plane-wave PAW DFT in VASP 6.6.1, in r²SCAN, RPBE and PBEsol, all on that one structure, with a cutoff of 450 eV, real-space projectors, Gaussian smearing of 0.15 eV, a shifted 3×3 mesh, and the Coulomb kernel cut off across the vacuum. The PAW files are Si_GW, Co, O and H. Each energy is the difference of two self-consistent total energies, with and without the hole (ΔSCF). The hole is spherical and has no spin, and the rest of the core is frozen. The runs have no spin. The electron goes to the Fermi level. Our own classical correction, for a charge and its mirror image with the calculated dipole, takes out the repulsion of the hole's periodic images. Charges are Bader's, from critic2, and count the hole's own. They're only a rough guide to a shift, since a hole makes its atom's basin swell, and the border between two atoms of one element moves easily. So a species' gain of Bader electrons overstates what the hole draws from the slab, most of all where its atom is bonded to the surface. A bond here is a distance within about 0.4 Å of the sum of two covalent radii.", "scale": "The calculation gives only differences, so each functional is made to match one measured line of each element, which no shift depends on: O 1s at 539.9 eV in H2O gas (as given by Ozaki et al., 2016); Co 2p3/2 at 778.06 eV from the Fermi level in CoTe₂ (as given by Shelke et al., 2025); Si 2p3/2 at 107.1 eV in SiH4 gas (our estimate from the 107.3 eV that Ozaki et al., 2016 give for Si 2p, which we take for the doublet's centre).", "known_errors": "Our lab check was on faces of metals, clean and with atoms or small molecules. r²SCAN missed 19 measured shifts of the substrate's own top atoms by 0.07 eV on average, or 20% of their mean size (RPBE by 0.06 eV and PBEsol by 0.06 eV), and by 0.1 at most, and had the right sign in 15 of the 15 of 0.2 eV or more. It missed 34 binding energies by 0.20 eV on average, or 0.05% (RPBE by 0.26 eV and PBEsol by 0.27 eV), and by 0.7 at most. In a change of those from one species or surface to another it missed by 0.29 eV, or 23% of the changes' mean size. That met our own marks. It had no case like this one, with such a species on this sort of substrate, so these values' errors may be larger. The scale of Co is set in a metallic crystal, and carries over to other materials less well. On such scales r²SCAN's binding energies of gases were off from measurements by -0.1 to +0.1 eV for Sn, -1.2 to -0.3 eV for Ti, -1.1 to -0.3 eV for Cr, +0.3 to +0.4 eV for Fe and +0.2 to +0.9 eV for Co (at most 0.3%), and no other element was tested. A distance between such a line and another element's has that error too, and shifts between like compounds should be surer. On the molecules by which we chose the PAW files, r²SCAN's shifts differed on average from those of all-electron PySCF, whose whole core relaxes, by 0.03 eV for O (2%; 8 molecules; 0.05 eV in the final-state part alone), 0.04 eV for Co (5%; 2 molecules; 0.17 eV in the final-state part alone) and 0.18 eV for Si (7%; 6 molecules; 0.11 eV in the final-state part alone). In tests on Al, Cu or Ru, a line moved by 0.02 eV on average and 0.07 at most with the holes twice as far apart, at the same coverage (6 holes, in PBEsol); by 0.01 eV on average and 0.02 at most with a finer k-mesh (6 holes, in PBEsol); by 0.04 eV on average and 0.14 at most with a cutoff of 600 eV and exact projectors (6 holes, in r²SCAN). At the top of a tall species the holes' distance moved one by 0.11 eV. No thicker slab of a metal was tested. No shift of a surface species from a free molecule was checked against measurements, and such a one also has the error of the face's vacuum level. The lines are for this coverage, and include the field of the species in the other cells. In three PBEsol tests outside metals, a quarter of the coverage moved a line by 0.14 to 0.37 eV, or 14 to 27% of the species' change to the vacuum level. A line also depends on its structure: bonds 0.02 Å shorter moved one molecule's Hf 4f by 0.22 eV.", "substrate": {"about": "Its own lines are of a hole in a supercell of 81 atoms of the bulk crystal, at the slab's calculated lattice. The scales' crystals have lattices of their own, so even a pure metal's line can differ a little from the one that sets its scale.", "binding_energy_eV": {"Co 2p3/2": {"r²SCAN": 778.54, "RPBE": 778.61, "PBEsol": 778.59}, "Si 2p3/2": {"r²SCAN": 99.39, "RPBE": 99.5, "PBEsol": 99.58}}, "clean_face's_work_function_eV": {"r²SCAN": 5.29, "RPBE": 5.06, "PBEsol": 5.2}, "work_function_with_the_species_in_r²SCAN_eV": 4.89}, "lines": [{"line": "O 1s", "atom": "O1", "which_is": "O in OH, bonded to H, and to Si and Co of the surface", "atoms_like_it_with_itself": 1, "bond_lengths_ang": {"H": [0.97], "surface Si": [1.7], "surface Co": [2.11]}, "hydrogen_bonds": ["donated to O, 2.00 Å from the H"], "height_over_the_clean_face's_outermost_heavy_atom_ang": 1.2, "binding_energy_eV": {"r²SCAN": 531.71, "RPBE": 531.7, "PBEsol": 531.81}, "shifts": [{"from": "free H2O2's O bonded to H and O", "eV": {"r²SCAN": -3.87, "RPBE": -4.09, "PBEsol": -3.96}, "initial-state_part_in_r²SCAN_eV": 0.2, "final-state_part_in_r²SCAN_eV": -4.07}], "in_r²SCAN": {"bader_charge_without_and_with_the_hole_e": [-1.4, null], "species'_gain_of_bader_electrons_with_the_hole": 0.38, "correction_for_the_hole's_images_already_included_eV": -0.01}}, {"line": "O 1s", "atom": "O2", "which_is": "O in OH, bonded to H, and to Si of the surface", "atoms_like_it_with_itself": 1, "bond_lengths_ang": {"H": [0.96], "surface Si": [1.68]}, "hydrogen_bonds": ["accepted from O, 2.00 Å from the H"], "height_over_the_clean_face's_outermost_heavy_atom_ang": 1.6, "binding_energy_eV": {"r²SCAN": 531.6, "RPBE": 531.58, "PBEsol": 531.67}, "shifts": [{"from": "free H2O2's O bonded to H and O", "eV": {"r²SCAN": -3.99, "RPBE": -4.2, "PBEsol": -4.1}, "initial-state_part_in_r²SCAN_eV": -0.4, "final-state_part_in_r²SCAN_eV": -3.59}], "in_r²SCAN": {"bader_charge_without_and_with_the_hole_e": [-1.46, -0.91], "species'_gain_of_bader_electrons_with_the_hole": 0.33, "correction_for_the_hole's_images_already_included_eV": -0.02}}, {"line": "Co 2p3/2", "atom": "Co3", "which_is": "surface Co bonded to 7 Si, and to O of the species", "atoms_like_it_with_itself": 1, "bond_lengths_ang": {"Si": "2.28 to 2.36", "species O": [2.11]}, "height_over_the_clean_face's_outermost_heavy_atom_ang": -0.6, "binding_energy_eV": {"r²SCAN": 778.24, "RPBE": 778.29, "PBEsol": 778.3}, "shifts": [{"from": "the substrate's own line", "eV": {"r²SCAN": -0.3, "RPBE": -0.31, "PBEsol": -0.29}, "initial-state_part_in_r²SCAN_eV": -0.14, "final-state_part_in_r²SCAN_eV": -0.16}], "in_r²SCAN": {"bader_charge_without_and_with_the_hole_e": [-0.84, -0.59], "correction_for_the_hole's_images_already_included_eV": 0.0}}, {"line": "Si 2p3/2", "atom": "Si4", "which_is": "surface Si bonded to 3 Co and Si, and to O of the species", "atoms_like_it_with_itself": 1, "bond_lengths_ang": {"Co": [2.22, 2.22, 2.36], "Si": [2.59], "species O": [1.7]}, "height_over_the_clean_face's_outermost_heavy_atom_ang": 0.0, "binding_energy_eV": {"r²SCAN": 99.6, "RPBE": 99.67, "PBEsol": 99.76}, "shifts": [{"from": "the substrate's own line", "eV": {"r²SCAN": 0.21, "RPBE": 0.17, "PBEsol": 0.18}, "initial-state_part_in_r²SCAN_eV": 0.19, "final-state_part_in_r²SCAN_eV": 0.02}], "in_r²SCAN": {"bader_charge_without_and_with_the_hole_e": [1.18, 0.38], "correction_for_the_hole's_images_already_included_eV": 0.0}}, {"line": "Si 2p3/2", "atom": "Si5", "which_is": "surface Si bonded to 3 Co and 3 Si, and to O of the species", "atoms_like_it_with_itself": 1, "bond_lengths_ang": {"Co": [2.27, 2.3, 2.32], "Si": [2.56, 2.59, 2.6], "species O": [1.68]}, "height_over_the_clean_face's_outermost_heavy_atom_ang": 0.0, "binding_energy_eV": {"r²SCAN": 99.58, "RPBE": 99.65, "PBEsol": 99.73}, "shifts": [{"from": "the substrate's own line", "eV": {"r²SCAN": 0.19, "RPBE": 0.16, "PBEsol": 0.15}, "initial-state_part_in_r²SCAN_eV": 0.1, "final-state_part_in_r²SCAN_eV": 0.09}], "in_r²SCAN": {"bader_charge_without_and_with_the_hole_e": [1.17, 0.37], "correction_for_the_hole's_images_already_included_eV": 0.0}}], "agreement_of_the_functionals": {"shifts_whose_sign_they_agree_on": 5, "shifts_whose_sign_they_disagree_on": 0, "their_mean_span": "0.10 eV, or 6% of the shifts' mean size"}, "clean_face's_top_atoms'_binding_energies_in_r²SCAN_eV": ["Si bonded to 3 Co and 3 Si, 0.0 Å deep: 98.54", "Co bonded to 7 Si, 0.7 Å deep: 778.24", "Si bonded to 4 Co and 3 Si, 1.4 Å deep: 99.23", "Si bonded to 4 Co, 2.9 Å deep: 99.33"], "structure": {"about": "In Å, with z along the outward normal. The atoms with lines are numbered, and the rest of the species and the slab's nearest atoms follow.", "cell_ang": [[11.259, 0.0, 0.0], [-5.629, 9.75, 0.0], [0.0, 0.0, 20.0]], "atoms": ["O1 0.00 0.00 0.00", "O2 2.64 -0.75 0.42", "Co3 0.94 0.52 -1.82", "Si4 -1.01 -0.65 -1.20", "Si5 2.86 -0.62 -1.23", "H 3.24 -1.34 0.89", "H 0.65 -0.56 0.46", "Co -0.94 -2.76 -1.89", "Co -2.81 0.46 -1.90", "Co 4.71 0.48 -1.96", "Si 2.80 1.56 -2.63", "Si 0.96 2.73 -1.23", "Si -0.95 1.55 -2.67", "Si 0.95 0.49 -4.13", "Co 2.82 -2.80 -2.00", "Si 0.94 -1.67 -2.64", "Si 4.71 -1.70 -2.63", "Si -2.85 -1.72 -2.67"]}, "run_times": ["the ground state of a slab in VASP, in PBEsol and then RPBE and then r²SCAN (85 atoms): 1,766 s on 16 vCPUs (AMD EPYC).", "a core hole of a slab in VASP, in PBEsol and then RPBE and then r²SCAN, 5 runs (85 atoms): 986 to 3,892 s each on 16 vCPUs (AMD EPYC)."]}